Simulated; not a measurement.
{"property": "capture of carriers at a defect's level", "host": "monoclinic HfO₂", "formula": "HfO2", "space_group": "P2_1/c", "defect": "Mg on a site of Hf next to Sr on a site of Hf", "symbol": "Mg_Hf–Sr_Hf", "level": "(0/-1)", "method": "Every value is calculated by DFT, and not measured, in our plane-wave PAW DFT code. Each is under its method's name: the screened hybrid HSE06; DD-r²SCAN, which is r²SCAN with a share of 1/ε∞ = 0.22 of unscreened exact exchange; the middle-range hybrid HISS; or plain r²SCAN, whose gap is too narrow. The cell has 144 sites, on r²SCAN's lattice, with one mean-value k-point and smooth cutoffs centred on 510 eV (HSE06 and HISS) and 540 eV (DD-r²SCAN and r²SCAN). Each charge's start came from a search of many sites, shapes and spins in r²SCAN and HSE06, on an earlier build. HSE06 relaxed those starts. To find two states that a downhill path joins, one charge's structure is then given the other charge and relaxed. Each method relaxed both states at those spins, and followed each along the line through the minima, with closed shells kept unpolarised. Lower electronic states were searched for at both minima's structures, and not at the other points. The points take a looser SCF tolerance than the default, which moved a test's energy by under 0.2 meV. Where the carrier leaves its orbital on the defect, the difference of the two curves is extended as a straight line. Levels have Kumagai and Oba's correction (Phys. Rev. B 89, 195205), and count from that method's own band edges. The ions beyond the cell are added, as a second vibration that a point charge displaces, to the relaxation energies, Huang–Rhys factors, light, barriers and cross-sections. Cross-sections follow Alkauskas, Yan and Van de Walle (Phys. Rev. B 90, 075202), on each method's anharmonic curves. All take HSE06's electron–phonon coupling with the bands within 26 meV of the edge, uncorrected for the cell's charge, and a point charge's Sommerfeld factor at HSE06's harmonic mean mass. That analysis is by our own code. There is no spin–orbit coupling, dispersion term, vibrational entropy or narrowing of the gap by vibrations.", "lab_check": {"result": "This kind missed most of the marks that were set before it was compared with measurements. Only its levels passed. The figures are HSE06's, mostly for Si, Ge and GaN, and no gate oxide or silicon nitride was checked.", "levels": "Passed in HSE06 and DD-r²SCAN, and missed in the other two. 55 of 57 were found, and missed by 0.13 eV on average (10% of the gap), and by up to 0.67. DD-r²SCAN's missed by 0.13, HISS's by 0.18 and r²SCAN's by 0.28. Differences within a host missed by 0.14 eV, which is 90% of their mean size, though those over 0.2 eV had the right sign in 93% of pairs. The only three in oxides (Ga₂O₃ and ZnO) were all about 0.4 eV too shallow (34 to 71% of their depth). HSE06's gaps of GaN and AlN are 8% too narrow, and the other hybrids' 5 to 16% too wide. Oxides' gaps may be further off.", "relaxation_energies": "Missed. 20 were too large by 0.17 eV on average (53% of the measured mean), as an offset and not a factor, and the other hybrids' were larger still. In GaN about 0.07 eV of that comes from how the measured ones are defined. Changes within a host were good to 28%, and those over 0.1 eV had the right sign in 96% of pairs. Ten phonon energies were 37% too low, largely as they leave out the ions beyond the cell.", "light": "Missed. All 16 energies were too low, by 0.45 eV on average (17%; DD-r²SCAN's missed by 12% and HISS's by 11%) and by up to 1.3 in ZnO, though changes over 0.2 eV within a host all had the right sign. Ten widths in GaN were within 11% on average, but their order was unreliable.", "cross_sections": "Missed badly. 30 of 44 got a value. The 16 that release under three times their relaxation energy were off by a median factor of 10, and by up to 10⁵. The other 14 were off by a median factor of about 6,000, and by up to 10¹⁰ or more, nearly all too low, as were all 7 at attractive centres.", "barriers": "Missed. The cross-sections' own had a value for only 11, which missed by 0.02 eV on average, or as much as their size. Of the 16 classical barriers on the curves, 8 were under 0.1 eV, and the rest were 0.12 to 2.3 eV. So a high barrier or a small cross-section here doesn't show that the real capture is slow."}, "known_error": "A random sample, of 69 levels of 25 defects, was repeated in HSE06 in a cell about twice as large, at one k-point. In gaps over 2 eV the levels moved by 0.3% of the gap on average, the relaxation energies by 1.5% of their mean and the barriers by 5% of theirs. In narrower gaps those were 1.3%, 7% and 27%, the last mostly in a few cases. Cross-sections typically moved under twofold, but at worst by over 10⁵ (in Ge). By the later, fuller set of those repeats, about one in nine distances between the minima, and one in seven Huang–Rhys factors, moved by 10% or more. Searching 26 crossings in all coordinates changed their barriers by about 20% of their mean, and lowered 5 by over 0.1 eV. In a small cell, VASP's HSE06 repeated 172 sums of the two relaxation energies to 0.3% of their mean in the wider gaps, and to 0.5% in the narrower. In one more it ended in another electronic state, and was 55% higher. A barrier that rests on an extended curve is rough. Searching 61 defects again, with three times the random moves, found a lower state at 7 of their 183 stable charges (4%).", "definitions": "Q is the mass-weighted distance along the straight line from the higher charge's minimum (x = 0) to the lower's (x = 1). A charge's relaxation energy is its energy at the other's structure above its own minimum. Its phonon energy is from the cell's curvature along Q about that minimum, and its Huang–Rhys factor counts the phonons in its relaxation. A barrier on the curves is the least classical energy at which the two states meet, with the carrier at its band's edge. Tunnelling or a crossing off the line can make a real activation energy far lower, and a repulsive centre's field adds to it. Marcus's is (released − λ)²/4λ, for the mean relaxation energy λ, where the two are within twofold. A capture is inverted if it releases more than the final charge's relaxation energy. Light's energies are vertical ones, between the level and that band's edge. They're given where they lie in the gap and both charges keep the carrier on the defect, and don't show that it glows. A width is at half height, for a Gaussian. It takes one vibration along the line for all those in the cell, and so is narrower than they would give wherever soft and stiff ones both take part. A cross-section is for direct capture by many phonons alone, into one final structure, and is the coefficient over √(3kT/m), with the density-of-states mass. It leaves out capture through excited or hydrogen-like states, other vibrations, Auger capture and light, so a real one can be far larger. The carrier is taken to be in its band, though many oxides trap holes by themselves. A host's atom between the sites, with an empty site beside it, has sometimes just swung aside by about 1 Å, with its bonds whole. A small v is a vacancy.", "notes_with_values_in_HSE06_unless_they_name_another_method": ["In this host HSE06 traps a hole with no defect, about 0.11 eV from its band's edge. So a defect binds one only by as much as its level is deeper than that.", "Some of these results are doubtful; see the notes after them."], "band_gap_eV": {"HSE06": 5.72, "DD-r²SCAN": 6.58, "HISS": 6.58, "r²SCAN": 4.59}, "level_above_valence_band_eV": {"HSE06": 0.59, "DD-r²SCAN": 1.07, "HISS": 1.11}, "distance_between_the_minima_u½Å": {"HSE06": 3.51, "DD-r²SCAN": 3.69, "HISS": 3.8}, "longest_move_of_an_atom_Å": {"HSE06": 0.16, "DD-r²SCAN": 0.17, "HISS": 0.18}, "part_of_each_relaxation_energy_from_ions_beyond_the_cell_eV": 0.28, "states": [{"charge": 0, "net_spin_μB": 0, "structure_in_HSE06": "One O lies between the sites, with 1 O at 1.30 Å, 1 Mg at 2.27 Å, 1 Sr at 2.63 Å and 1 Hf at 2.70 Å. One Mg lies 0.34 Å from a 7-fold site of Hf, with 7 O at 2.03 to 2.27 Å. One Sr lies 0.31 Å from a 7-fold site of Hf, with 7 O at 2.25 to 2.63 Å. A 3-fold site of O is empty, 1.63 Å from the O, 2.34 Å from the Mg and 1.79 Å from the Sr.", "relaxation_is_a_rough_one_from_an_extended_curve_in": "HSE06, DD-r²SCAN and HISS", "relaxation_energy_eV": {"HSE06": 1.06, "DD-r²SCAN": 1.13, "HISS": 1.35}, "phonon_energy_meV": {"HSE06": 24, "DD-r²SCAN": 24, "HISS": 25}, "Huang_Rhys_factor": {"HSE06": 36.0, "DD-r²SCAN": 38.0, "HISS": 46.0}}, {"charge": -1, "net_spin_μB": 1, "structure_in_HSE06": "One O lies between the sites, with 1 O at 1.30 Å, 1 Mg at 2.30 Å, 1 Sr at 2.64 Å and 1 Hf at 2.67 Å. One Mg lies 0.32 Å from a 7-fold site of Hf, with 7 O at 2.05 to 2.30 Å. One Sr lies on a 7-fold site of Hf, with 7 O at 2.25 to 2.64 Å. A 3-fold site of O is empty, 1.64 Å from the O, 2.31 Å from the Mg and 1.83 Å from the Sr.", "relaxation_energy_eV": {"HSE06": 1.29, "DD-r²SCAN": 1.39, "HISS": 1.48}, "phonon_energy_meV": {"HSE06": 27, "DD-r²SCAN": 27, "HISS": 28}, "Huang_Rhys_factor": {"HSE06": 40.0, "DD-r²SCAN": 44.0, "HISS": 47.0}}], "electron_capture": {"reaction": "Mg_Hf–Sr_Hf(0) + e⁻ → Mg_Hf–Sr_Hf(-1)", "centre": "neutral", "energy_released_eV": {"HSE06": 5.13, "DD-r²SCAN": 5.51, "HISS": 5.47}, "barrier_rests_on_an_extended_curve_in": "HSE06, DD-r²SCAN and HISS", "barrier_on_the_curves_eV": {"HSE06": "over 2.5", "DD-r²SCAN": "over 2.5", "HISS": "over 2.5"}, "Marcus's_barrier_eV": {"HSE06": "over 2.5", "DD-r²SCAN": "over 2.5", "HISS": "over 2.5"}, "emitted_light_eV": {"HSE06": 3.84, "DD-r²SCAN": 4.12, "HISS": 3.99}, "its_width_at_0_K_eV": {"HSE06": 0.53, "DD-r²SCAN": 0.54, "HISS": 0.55}, "doubts_on_the_cross_section": "In HSE06 the capture releases over three times its relaxation energy, where one vibration gives far too little, and other routes usually take over.", "direct_multiphonon_cross_section_at_300_K_cm²": {"HSE06": "under 1e-24", "DD-r²SCAN": "under 1e-24", "HISS": "under 1e-24"}, "in_HSE06": {"coupling_eV_per_u½Å": 0.0043, "coupling_taken_at": "Mg_Hf–Sr_Hf(0)", "Sommerfeld_factor_at_300_K": 1.0}}, "hole_capture": {"reaction": "Mg_Hf–Sr_Hf(-1) + h⁺ → Mg_Hf–Sr_Hf(0)", "centre": "attractive", "energy_released_eV": {"HSE06": 0.59, "DD-r²SCAN": 1.07, "HISS": 1.11}, "barrier_rests_on_an_extended_curve_in": "HSE06, DD-r²SCAN and HISS", "barrier_on_the_curves_eV": {"HSE06": 0.06, "DD-r²SCAN": 0.0, "HISS": 0.01}, "Marcus's_barrier_eV": {"HSE06": 0.07, "DD-r²SCAN": 0.01, "HISS": 0.02}, "absorbed_light_that_frees_the_carrier_eV": {"HSE06": 1.88, "DD-r²SCAN": 2.46, "HISS": 2.59}, "doubts_on_the_cross_section": "A value over 1.4e-14 cm² passes what s-wave scattering allows at 300 K, so it only shows that the capture is very fast.", "direct_multiphonon_cross_section_at_300_K_cm²": {"HSE06": 1.8e-13, "DD-r²SCAN": 1.8e-12, "HISS": 1e-12}, "its_range_among_the_hybrids_in_decades": 1.0, "in_HSE06": {"coupling_eV_per_u½Å": 0.047, "coupling_taken_at": "Mg_Hf–Sr_Hf(0)", "Sommerfeld_factor_at_300_K": 15.0, "coefficient_at_300_K_cm³_per_s": 1.2e-06, "cross_section_cm²": {"150 K": 2e-13, "450 K": 1.6e-13}, "its_activation_energy_near_300_K_eV": 0.0}}, "agreement_between_methods": {"the_level_lies": {"in the gap's lower half": "HSE06, DD-r²SCAN and HISS"}, "the_lower_barrier_on_the_curves_is": {"the hole's": "HSE06, DD-r²SCAN and HISS"}, "the_electron's_capture_is": {"inverted": "HSE06, DD-r²SCAN and HISS"}, "the_hole's_capture_is": {"not inverted": "HSE06, DD-r²SCAN and HISS"}, "range_of_λ_among_the_hybrids_as_percent_of_its_mean": 19}, "atoms_in_HSE06": {"orbital_that_takes_the_carrier": "By Löwdin's projections at x = 0.5 and one k-point, which can make like atoms differ, it has 57% on O10 (mostly p), 10% on O12 (mostly p) and 8% on O14 (mostly p), and 10% on the half of the atoms that is furthest from the defect.", "bonds_and_near_distances_that_change_most_Å_from_0_to_-1": ["Hf2–O10 2.207 → 2.026", "Hf2–O15 2.134 → 2.281", "Hf1–O10 2.087 → 1.982", "Hf3–O12 2.239 → 2.150", "Hf1–O13 2.070 → 2.148", "O10–Sr1 2.431 → 2.367"], "columns": "atom | place at x = 0, in Å from the defect's middle | move to x = 1, in Å | moments at x = 0 and 1, in μB | Bader charges likewise", "nearest_atoms": ["O1 | 0.42 -0.95 -0.41 | 0.04 0.01 0.00 | -0.52 0.53 | -0.37 -0.36", "Mg1 | -1.64 -1.05 0.55 | 0.01 0.02 -0.01 | -0.01 0.01 | 1.76 1.76", "Sr1 | 1.37 1.44 0.12 | 0.03 0.03 -0.04 | -0.01 0.01 | 1.61 1.60", "O2 | 0.39 -1.94 0.44 | -0.01 0.00 -0.01 | -0.37 0.36 | -0.52 -0.53", "O3 | -2.46 -2.53 1.67 | 0.00 0.00 0.00 | 0.00 0.00 | -1.44 -1.44", "O4 | -2.98 0.20 1.48 | 0.00 0.00 0.00 | 0.00 0.00 | -1.45 -1.46", "O5 | -2.03 -2.46 -0.98 | 0.01 0.01 0.00 | 0.00 0.00 | -1.44 -1.44", "O6 | -0.48 -0.16 2.10 | 0.00 0.00 0.01 | 0.00 0.00 | -1.43 -1.43", "O7 | -2.34 0.12 -1.15 | 0.07 0.04 0.00 | 0.00 0.00 | -1.45 -1.46", "O8 | 0.37 3.36 0.73 | -0.02 -0.02 0.04 | 0.02 0.00 | -1.35 -1.35", "O9 | 2.36 -0.02 1.58 | 0.00 0.00 -0.01 | 0.00 0.00 | -1.39 -1.40", "Hf1 | -1.13 1.22 -2.35 | 0.14 0.07 0.00 | 0.00 0.00 | 2.70 2.71", "O10 | 0.63 2.30 -2.03 | 0.07 -0.02 0.00 | 0.75 0.00 | -0.87 -1.36", "O11 | 2.81 -0.02 -1.23 | 0.01 -0.02 -0.01 | -0.01 0.01 | -1.39 -1.38", "O12 | 0.29 -0.15 -2.84 | -0.04 -0.13 -0.03 | 0.08 0.01 | -1.32 -1.36", "Hf2 | 2.10 3.85 -2.62 | -0.10 -0.10 0.04 | 0.00 0.00 | 2.77 2.76", "O13 | -2.08 0.15 -3.84 | 0.03 0.02 0.00 | 0.00 0.00 | -1.40 -1.41", "Hf3 | -0.46 -0.95 -4.79 | 0.00 -0.01 0.01 | 0.00 0.00 | 2.77 2.76", "O14 | 0.28 4.81 -2.82 | 0.00 0.09 -0.07 | 0.06 0.00 | -1.34 -1.36", "O15 | 3.09 5.33 -3.79 | 0.00 0.01 0.00 | 0.00 0.00 | -1.40 -1.41"]}, "curves_in_HSE06": {"columns": "x | Q in u½Å | the cell's energy in eV above its own minimum, of Mg_Hf–Sr_Hf(0) | of Mg_Hf–Sr_Hf(-1). Brackets mark a point that the curve leaves out, as one charge's electrons are changing their state there or before it, and a dash one that wasn't obtained.", "points": ["-1.71 | -5.99 | 2.608 | (4.786)", "-1.27 | -4.44 | 1.406 | (3.569)", "-0.84 | -2.94 | 0.606 | (2.749)", "-0.42 | -1.49 | 0.153 | 1.971", "0.00 | 0.00 | 0.000 | 1.008", "0.25 | 0.88 | 0.049 | 0.578", "0.50 | 1.75 | 0.186 | 0.262", "0.75 | 2.63 | (0.360) | 0.067", "1.00 | 3.51 | (0.447) | 0.000", "1.36 | 4.78 | (0.600) | 0.150", "1.72 | 6.03 | (1.039) | 0.615", "2.07 | 7.27 | (1.812) | 1.417", "2.43 | 8.51 | (2.982) | 2.620"]}, "host_crystal": {"primitive_cell_Å": ["5.1136 0.0000 -0.0068", "0.0000 5.1816 0.0000", "-0.8647 0.0000 5.2237"], "supercell_matrix": [[-1, 2, -1], [1, 2, 1], [2, -1, -1]], "nearest_image_Å": 12.4, "means_over_directions_in_r²SCAN": {"optical_permittivity": 4.55, "static_permittivity": 17.6, "mean_longitudinal_optical_phonon_meV": 83}, "masses_of_one_band_and_valley_in_HSE06": {"electron": {"density_of_states": 1.6, "harmonic_mean": 1.3}, "hole": {"density_of_states": 3.1, "harmonic_mean": 2.7}}}, "notes_on_the_results": {"notes_with_values_in_HSE06_unless_they_name_another_method": ["This Mg_Hf–Sr_Hf(0) lies 0.74 eV above the lowest that was found at that charge, and so is metastable. The level between the two charges' lowest states is at 1.33 eV from the valence band's edge.", "Mg_Hf–Sr_Hf(0) has opposed moments, and may be a broken-symmetry stand-in for its true spin state.", "Mg_Hf–Sr_Hf(-1) is never the lowest charge (a negative U), by at least 0.11 eV: 0 and -2 are equal at 1.22 eV from the valence band's edge.", "In HSE06 and DD-r²SCAN Mg_Hf–Sr_Hf(-1) changes its electronic state on the way to the conduction band, probably as its remaining hole hops to the carrier's atom. Its curve is extended from before that change.", "In r²SCAN a carrier spread over the cell on relaxing, so there are no values."]}, "run_times": ["HSE06 relaxation and search for lower electronic states in our DFT code, 4 runs (144 atoms): 30 to 117 s each on one H100.", "HSE06 in our DFT code: both charges' relaxations, the points of both curves, and the searches for lower electronic states (144 atoms): 382 s on one H100.", "HSE06 relaxation of the perfect supercell, and band edges in the primitive cell, in our DFT code (144 atoms): 19 s on one H200.", "HSE06 electron–phonon couplings with the band edges in our DFT code (144 atoms): 138 s on one H100.", "DD-r²SCAN in our DFT code: both charges' relaxations, the points of both curves, and the searches for lower electronic states (144 atoms): 455 s on one H100.", "DD-r²SCAN relaxation of the perfect supercell, and band edges in the primitive cell, in our DFT code (144 atoms): 17 s on one H200.", "HISS in our DFT code: both charges' relaxations, the points of both curves, and the searches for lower electronic states (144 atoms): 447 s on one H100.", "HISS relaxation of the perfect supercell, and band edges in the primitive cell, in our DFT code (144 atoms): 49 s on one H200.", "r²SCAN in our DFT code: both charges' relaxations, the points of both curves, and the searches for lower electronic states (144 atoms): 1,761 s on 32 vCPUs (AMD EPYC 9755).", "r²SCAN relaxation of the perfect supercell, and band edges in the primitive cell, in our DFT code (144 atoms): 20 s on 32 vCPUs (AMD EPYC)."]}